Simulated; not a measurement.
{"formula": "K2TlBO3", "space_group": "Pmmn", "property": "spin–orbit splittings at the band edges", "method": {"name": "r²SCAN with spin–orbit coupling", "program": "dft", "known_error": "In our tests on 11 semiconductors with no atom heavier than tellurium, r²SCAN's split-off energies were typically 5% under the measured ones (in Carrier and Wei, arXiv:cond-mat/0403409), while its gaps are usually too narrow, and its spin splittings have had only one test against measurement (Sakano et al., arXiv:1205.3005)."}, "notes": ["The bands, and so the gap, were made self-consistent with spin–orbit coupling, with no atom moved.", "The crystal has an inversion, which with time reversal keeps every level twofold, so no band's spins are split.", "Coordinates of k are in the reciprocal axes of the conventional cell.", "The remaining notes are on the crystal's structure and ground state.", "The gap in r²SCAN is typically 20 to 30% too narrow, by our tests.", "With spin–orbit coupling a gap in r²SCAN is usually too narrow, so it needn't be nearer the real one than the gap without."], "structure": {"origin_choice": 2, "cell": {"a": 5.761, "b": 6.977, "c": 6.098}, "sites": [["K", "4e", 0.25, 0.5237, 0.1028], ["Tl", "2a", 0.25, 0.25, 0.5454], ["B", "2b", 0.25, 0.75, 0.6579], ["O", "2b", 0.25, 0.75, 0.4334], ["O", "4f", 0.5413, 0.25, 0.2244]], "relaxed_in": "r²SCAN", "starting_structure": "a calculated one from the Open Quantum Materials Database"}, "values": {"r²SCAN_gap_without_the_coupling_eV": 2.71, "r²SCAN_gap_with_the_coupling_eV": 2.55, "valence_top_at": "near k = (0.49, 0.5, 0)", "conduction_bottom_at": "near k = (0.49, 0.5, 0)", "valence_spin_splitting_meV": 0, "valence_spin_splitting_coefficient_α_eV_Å": 0, "conduction_spin_splitting_meV": 0, "conduction_spin_splitting_coefficient_α_eV_Å": 0}, "ground_state": {"method": "r²SCAN", "program": "dft", "energy_above_hull_meV_per_atom": 42, "magnetic_order": "none"}, "notes_on_the_results": {"notes": ["Without the coupling, neither edge is a threefold level that lies clear of the other bands, so no split-off energy is given."]}, "run_times": {"this_property": ["r²SCAN+SOC single point with band energies (14 atoms, 36 k-points, with a search for the band edges over many further k-points): 13 s on 16 vCPUs (Intel Xeon)."]}}